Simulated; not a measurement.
{"property": "core-level binding energies and their shifts (XPS)", "surface": "bare NiAl(110)", "species": "phenol (phenol), adsorbed whole. Its O is bonded to 1 Al of the surface.", "structure_from": "r²SCAN+rVV10 in our DFT code relaxed it, after a search with a learned potential. It's the lowest structure found in which the adsorbate stays whole, and its reactions, which may lead lower, weren't searched for. In that functional it lies at -0.77 eV from the clean slab and the free adsorbate.", "series": ["Core levels after adsorption of water and the alcohols, ROH, on bare NiAl(110), changing the group R", "Core levels after adsorption of substituted benzenes on bare NiAl(110), changing the substituent", "Core levels after adsorption of phenol on bare silicides and aluminides, changing the compound"], "slab": "The slab was cut from the bulk crystal, with 4 atomic layers. The lowest 2 are held at the bulk's places. Here its cell has 32 Ni, 32 Al, O, 6 C and 6 H in all, on 0.92 nm², which makes 1.08 of the added species per nm².", "definition": "A binding energy is the energy that takes one electron out of that atom's core shell, with the other electrons relaxed and the nuclei held, as in the main line of an X-ray photoelectron spectrum (XPS). It counts from the Fermi level. For a shift from a gas, the clean face's work function is added. A shift is this line less the other, so that a positive one is a higher binding energy. Its initial-state part is the change in the depth of the shell's Kohn–Sham level without a hole, and its final-state part is the rest, which is negative where the hole is better screened. Satellites, multiplets and vibrations are left out.", "method": "Plane-wave PAW DFT in VASP 6.6.1, in r²SCAN, RPBE and PBEsol, all on that one structure, with a cutoff of 450 eV, real-space projectors, Gaussian smearing of 0.15 eV, a Γ-centred 3×3 mesh, and the Coulomb kernel cut off across the vacuum. The PAW files are Ni, Al_GW, O, C and H. Each energy is the difference of two self-consistent total energies, with and without the hole (ΔSCF). The hole is spherical and has no spin, and the rest of the core is frozen. The runs have no spin. The electron goes to the Fermi level. Our own classical correction, for a charge and its mirror image with the calculated dipole, takes out the repulsion of the hole's periodic images. Charges are Bader's, from critic2, and count the hole's own. They're only a rough guide to a shift, since a hole makes its atom's basin swell, and the border between two atoms of one element moves easily. So a species' gain of Bader electrons overstates what the hole draws from the slab, most of all where its atom is bonded to the surface. A bond here is a distance within about 0.4 Å of the sum of two covalent radii.", "scale": "The calculation gives only differences, so each functional is made to match one measured line of each element, which no shift depends on: O 1s at 539.9 eV in H2O gas (as given by Ozaki et al., 2016); C 1s at 290.84 eV in CH4 gas (as given by Wang and Chong, 2025); Al 2p3/2 at 72.7 eV from the Fermi level in aluminium (as given by Preobrajenski et al., 2021); Ni 2p3/2 at 852.8 eV from the Fermi level in NiAl (as given by Hsu et al., 1988).", "known_errors": "Our lab check was on faces of metals, clean and with atoms or small molecules. r²SCAN missed 19 measured shifts of the substrate's own top atoms by 0.07 eV on average, or 20% of their mean size (RPBE by 0.06 eV and PBEsol by 0.06 eV), and by 0.1 at most, and had the right sign in 15 of the 15 of 0.2 eV or more. It missed 34 binding energies by 0.20 eV on average, or 0.05% (RPBE by 0.26 eV and PBEsol by 0.27 eV), and by 0.7 at most. In a change of those from one species or surface to another it missed by 0.29 eV, or 23% of the changes' mean size. That met our own marks. It had no case like this one, with such a species on this sort of substrate, so these values' errors may be larger. The scale of Al is set in a metallic crystal, and carries over to other materials less well. On such scales r²SCAN's binding energies of gases were off from measurements by -0.1 to +0.1 eV for Sn, -1.2 to -0.3 eV for Ti, -1.1 to -0.3 eV for Cr, +0.3 to +0.4 eV for Fe and +0.2 to +0.9 eV for Co (at most 0.3%), and no other element was tested. A distance between such a line and another element's has that error too, and shifts between like compounds should be surer. On the molecules by which we chose the PAW files, r²SCAN's shifts differed on average from those of all-electron PySCF, whose whole core relaxes, by 0.03 eV for O (2%; 8 molecules; 0.05 eV in the final-state part alone), 0.05 eV for C (1%; 10 molecules; 0.03 eV in the final-state part alone), 0.15 eV for Al (6%; 6 molecules; 0.09 eV in the final-state part alone) and 0.08 eV for Ni (8%; 3 molecules; 0.23 eV in the final-state part alone). In tests on Al, Cu or Ru, a line moved by 0.02 eV on average and 0.07 at most with the holes twice as far apart, at the same coverage (6 holes, in PBEsol); by 0.01 eV on average and 0.02 at most with a finer k-mesh (6 holes, in PBEsol); by 0.04 eV on average and 0.14 at most with a cutoff of 600 eV and exact projectors (6 holes, in r²SCAN). At the top of a tall species the holes' distance moved one by 0.11 eV. No thicker slab of a metal was tested. No shift of a surface species from a free molecule was checked against measurements, and such a one also has the error of the face's vacuum level. The lines are for this coverage, and include the field of the species in the other cells. In three PBEsol tests outside metals, a quarter of the coverage moved a line by 0.14 to 0.37 eV, or 14 to 27% of the species' change to the vacuum level. A line also depends on its structure: bonds 0.02 Å shorter moved one molecule's Hf 4f by 0.22 eV.", "substrate": {"about": "Its own lines are of a hole in a supercell of 128 atoms of the bulk crystal, at the slab's calculated lattice. The scales' crystals have lattices of their own, so even a pure metal's line can differ a little from the one that sets its scale.", "binding_energy_eV": {"Ni 2p3/2": {"r²SCAN": 852.87, "RPBE": 852.87, "PBEsol": 852.87}, "Al 2p3/2": {"r²SCAN": 72.42, "RPBE": 72.48, "PBEsol": 72.46}}, "clean_face's_work_function_eV": {"r²SCAN": 4.83, "RPBE": 4.62, "PBEsol": 4.81}, "work_function_with_the_species_in_r²SCAN_eV": 4.01}, "lines": [{"line": "O 1s", "atom": "O1", "which_is": "O in phenol, bonded to H and C, and to Al of the surface", "atoms_like_it_with_itself": 1, "bond_lengths_ang": {"H": [0.98], "C": [1.4], "surface Al": [2.19]}, "height_over_the_clean_face's_outermost_heavy_atom_ang": 2.3, "binding_energy_eV": {"r²SCAN": 533.85, "RPBE": 533.78, "PBEsol": 533.83}, "shifts": [{"from": "free phenol's O bonded to H and C", "eV": {"r²SCAN": -0.66, "RPBE": -0.85, "PBEsol": -0.75}, "initial-state_part_in_r²SCAN_eV": 2.0, "final-state_part_in_r²SCAN_eV": -2.66}], "in_r²SCAN": {"bader_charge_without_and_with_the_hole_e": [-1.3, -0.88], "species'_gain_of_bader_electrons_with_the_hole": 0.41, "correction_for_the_hole's_images_already_included_eV": -0.05}}, {"line": "C 1s", "atom": "C2", "which_is": "C in phenol, bonded to 2 C and O", "atoms_like_it_with_itself": 1, "bond_lengths_ang": {"C": [1.39, 1.39], "O": [1.4]}, "height_over_the_clean_face's_outermost_heavy_atom_ang": 2.9, "binding_energy_eV": {"r²SCAN": 286.37, "RPBE": 286.24, "PBEsol": 286.34}, "shifts": [{"from": "free phenol's C bonded to O and 2 C", "eV": {"r²SCAN": -0.86, "RPBE": -1.04, "PBEsol": -0.96}, "initial-state_part_in_r²SCAN_eV": 1.32, "final-state_part_in_r²SCAN_eV": -2.18}], "in_r²SCAN": {"bader_charge_without_and_with_the_hole_e": [0.3, -0.72], "species'_gain_of_bader_electrons_with_the_hole": 0.6, "correction_for_the_hole's_images_already_included_eV": -0.04}}, {"line": "C 1s", "atom": "C3", "which_is": "C in phenol, bonded to H and 2 C", "atoms_like_it_with_itself": 5, "bond_lengths_ang": {"H": [1.08], "C": [1.39, 1.39]}, "height_over_the_clean_face's_outermost_heavy_atom_ang": 3.7, "binding_energy_eV": {"r²SCAN": 284.65, "RPBE": 284.57, "PBEsol": 284.64}, "shifts": [{"from": "free phenol's C bonded to H and 2 C (the one at 290.34 eV in r²SCAN, 1.39 and 1.39 Å from its heavy neighbours)", "eV": {"r²SCAN": -0.87, "RPBE": -1.03, "PBEsol": -0.95}, "initial-state_part_in_r²SCAN_eV": 1.18, "final-state_part_in_r²SCAN_eV": -2.05}], "in_r²SCAN": {"bader_charge_without_and_with_the_hole_e": [-0.08, -1.25], "species'_gain_of_bader_electrons_with_the_hole": 0.65, "range_of_the_like_atoms'_initial-state_shifts_from_this_one_eV": [-0.18, 0.07], "correction_for_the_hole's_images_already_included_eV": -0.06}}, {"line": "Al 2p3/2", "atom": "Al4", "which_is": "surface Al bonded to 6 Ni and 4 Al, and to O of the species", "atoms_like_it_with_itself": 1, "bond_lengths_ang": {"Ni": [2.48, 2.49, 2.5, 2.51, 2.64, 2.64], "Al": [2.85, 2.89, 3.0, 3.01], "species O": [2.19]}, "height_over_the_clean_face's_outermost_heavy_atom_ang": 0.1, "binding_energy_eV": {"r²SCAN": 72.73, "RPBE": 72.78, "PBEsol": 72.77}, "shifts": [{"from": "the substrate's own line", "eV": {"r²SCAN": 0.3, "RPBE": 0.3, "PBEsol": 0.31}, "initial-state_part_in_r²SCAN_eV": 0.5, "final-state_part_in_r²SCAN_eV": -0.2}], "in_r²SCAN": {"bader_charge_without_and_with_the_hole_e": [1.68, 0.2], "correction_for_the_hole's_images_already_included_eV": 0.0}}], "agreement_of_the_functionals": {"shifts_whose_sign_they_agree_on": 4, "shifts_whose_sign_they_disagree_on": 0, "their_mean_span": "0.13 eV, or 20% of the shifts' mean size"}, "clean_face's_top_atoms'_binding_energies_in_r²SCAN_eV": ["Al bonded to 6 Ni and 4 Al, 0.0 Å deep: 72.25", "Al bonded to 8 Ni and 6 Al, 2.1 Å deep: 72.27"], "structure": {"about": "In Å, with z along the outward normal. The atoms with lines are numbered, and the rest of the species and the slab's nearest atoms follow.", "cell_ang": [[11.43, 0.0, 0.0], [-5.715, 8.082, 0.0], [0.0, 0.0, 21.0]], "atoms": ["O1 0.00 0.00 0.00", "C2 1.03 0.71 0.62", "C3 1.85 2.82 1.37", "Al4 -0.16 0.26 -2.17", "C 0.82 2.06 0.85", "C 3.08 2.24 1.66", "C 3.27 0.88 1.44", "C 2.24 0.10 0.91", "H 0.20 -0.95 -0.01", "H -0.15 2.49 0.60", "H 1.70 3.88 1.54", "H 3.89 2.84 2.06", "H 4.23 0.42 1.66", "H 2.39 -0.96 0.72", "Ni -1.58 2.28 -2.49", "Ni -1.58 -1.77 -2.49", "Ni 1.28 2.28 -2.49", "Ni 1.28 -1.76 -2.50", "Ni -1.57 0.25 -4.40", "Ni 1.26 0.25 -4.39", "Al -3.01 0.26 -2.29", "Al 2.73 0.26 -2.31", "Al -0.15 2.28 -4.39", "Al -0.15 -1.77 -4.39", "Al -0.15 4.30 -2.30"]}, "run_times": ["the ground state of a slab in VASP, in PBEsol and then RPBE and then r²SCAN (77 atoms): 970 s on 16 vCPUs (Intel Xeon).", "a core hole of a slab in VASP, in PBEsol and then RPBE and then r²SCAN, 4 runs (77 atoms): 786 to 1,727 s each on 16 vCPUs (AMD EPYC)."]}